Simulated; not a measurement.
{"formula": "C10H8CdN2O4S", "space_group": "P-42_1m", "property": "electric field gradients and quadrupole couplings", "method": {"name": "r²SCAN+rVV10", "program": "dft", "known_error": "In our tests on 74 crystals, 83 quadrupole couplings of various elements lay typically 10% from the measured ones, and within 25% four times in five, though small ones can be far off."}, "notes": ["The gradients are for atoms at rest. Vzz is the tensor's principal value of largest size. A coupling is the size of eQVzz/h, for the isotope's tabulated quadrupole moment Q (Stone, IAEA, INDC(NDS)-0833, 2021). A site's number counts its element's sites in the structure's order.", "Our tests had no ²H, and no ¹⁴N in a molecule. Where water or a CH₃, NH₃ or NH₄ group turns, a measured coupling is an average, and can be far smaller.", "The remaining notes are on the crystal's structure and ground state.", "The gap in r²SCAN+rVV10 is typically 20 to 30% too narrow, by our tests."], "caution": "Some of these results are doubtful; see the notes after them.", "values": {"sites": {"N1": {"Vzz_1e21_V_per_m2": -7.12, "asymmetry": 0.25, "Vzz_axis": "along c", "isotope": "14N", "quadrupole_coupling_size_MHz": 3.52, "highest_NQR_line_MHz": 2.86}, "N2": {"Vzz_1e21_V_per_m2": -8.41, "asymmetry": 0.31, "Vzz_axis": "along c", "isotope": "14N", "quadrupole_coupling_size_MHz": 4.15, "highest_NQR_line_MHz": 3.43}, "H1": {"Vzz_1e21_V_per_m2": 2.7, "asymmetry": 0.11, "isotope": "2H", "quadrupole_coupling_size_MHz": 0.186, "highest_NQR_line_MHz": 0.145}, "H2": {"Vzz_1e21_V_per_m2": 2.76, "asymmetry": 0.07, "isotope": "2H", "quadrupole_coupling_size_MHz": 0.191, "highest_NQR_line_MHz": 0.147}, "H3": {"Vzz_1e21_V_per_m2": 2.92, "asymmetry": 0.08, "isotope": "2H", "quadrupole_coupling_size_MHz": 0.202, "highest_NQR_line_MHz": 0.155}, "H4": {"Vzz_1e21_V_per_m2": 2.92, "asymmetry": 0.07, "isotope": "2H", "quadrupole_coupling_size_MHz": 0.202, "highest_NQR_line_MHz": 0.155}, "Cd": {"Vzz_1e21_V_per_m2": 3.45, "asymmetry": 0.85}, "C1": {"Vzz_1e21_V_per_m2": 3.21, "asymmetry": 0.44}, "C2": {"Vzz_1e21_V_per_m2": 3.3, "asymmetry": 0.35}, "C3": {"Vzz_1e21_V_per_m2": 3.74, "asymmetry": 0.78}, "C4": {"Vzz_1e21_V_per_m2": 3.58, "asymmetry": 0.67}, "C5": {"Vzz_1e21_V_per_m2": 2.65, "asymmetry": 0.18}, "C6": {"Vzz_1e21_V_per_m2": 2.71, "asymmetry": 0.16}, "O": {"Vzz_1e21_V_per_m2": 13.7, "asymmetry": 0.16, "isotope": "17O", "quadrupole_coupling_size_MHz": 8.47, "highest_NQR_line_MHz": 2.53}, "S": {"Vzz_1e21_V_per_m2": 0.6, "asymmetry": 0.0, "isotope": "33S", "quadrupole_coupling_size_MHz": 1.01, "highest_NQR_line_MHz": 0.504}}}, "structure": {"cell": {"a": 6.857, "c": 11.794}, "sites": [["N", "2c", 0, 0.5, 0.155], ["N", "2c", 0, 0.5, 0.7564], ["H", "4e", 0.2127, 0.7127, 0.164], ["H", "4e", 0.2115, 0.7115, 0.7493], ["H", "4e", 0.2228, 0.7228, 0.3711], ["H", "4e", 0.2224, 0.7224, 0.5397], ["Cd", "2c", 0, 0.5, 0.9592], ["C", "2c", 0, 0.5, 0.3929], ["C", "2c", 0, 0.5, 0.5185], ["C", "4e", 0.1186, 0.6186, 0.2132], ["C", "4e", 0.1183, 0.6183, 0.6985], ["C", "4e", 0.1227, 0.6227, 0.3305], ["C", "4e", 0.1228, 0.6228, 0.5809], ["O", "8f", 0.0166, 0.8268, 0.9256], ["S", "2a", 0, 0, 0]], "relaxed_in": "r²SCAN+rVV10", "starting_structure": "a measured one from the Crystallography Open Database"}, "ground_state": {"method": "r²SCAN+rVV10", "program": "dft", "energy_above_hull_meV_per_atom": 237, "magnetic_order": "none"}, "notes_on_the_results": {"notes": ["By Löwdin's projections, N1's p orbital along the axis of Vzz holds 1.59 electrons, and the two across it 1.18 each on average; N2's p orbital along the axis of Vzz holds 1.60 electrons, and the two across it 1.16 each on average. These counts move charge from anions to cations, so they compare only between sites with like neighbours, and to about 0.03 electron. In our tests such counts followed large changes of a gradient, but not always those of about 10%.", "Where the asymmetry is near 1, Vzz's sign and axis say little."]}, "run_times": {"this_property": ["r²SCAN+rVV10 single point with electric field gradients (52 atoms, 64 k-points): 23 s on 16 vCPUs (AMD EPYC).", "r²SCAN+rVV10 single point (52 atoms, 64 k-points): 24 s on 16 vCPUs (AMD EPYC).", "Together these used 13 vCPU-minutes."]}}